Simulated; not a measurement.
{"formula": "Mn2VF8", "space_group": "I-42m", "property": "orbital make-up of the electronic states", "method": {"name": "r²SCAN+U (U = 1.7 eV on Mn and 1 eV on V), with Löwdin's projections of the states", "program": "our DFT code", "known_error": "In our tests on eleven compounds of Cr to Ni, VASP's U, which acts on other orbitals than our DFT code's, gave the d states 1 to 9 points more of the valence edge, in one made the lowest empty state another band's, and moved the d states' centre up by up to 0.4 eV and the anion's p down by up to 0.6 in the five where those were compared, while another choice of orbitals often changes a share by 10 to 60% of itself."}, "notes": ["Our DFT code projects the states on free atoms' orbitals, made orthogonal by Löwdin's method, and our own script averages over energy, so counts and shares are approximate.", "A shell's centre is the mean energy of the middle 80% of its filled states, over all its element's atoms, and its marks are the means around their 10% and 90% points. Its count includes its share of the bonds, so a formally empty shell has one too.", "What a shell has below the lowest energy that is counted, as in the 2s bands of N, O and F, is left out, so its count can be short.", "Energies are from the valence-band top, and states are counted down to −12 eV. A shell may have gaps between its marks, so its centre is a mean and needn't be a level. Weight in a distant band can pull a mark far out, and the centre too.", "The U lowers the filled states of the shell that it acts on and raises the empty ones, so these figures depend on its size.", "The shares of the highest filled and the lowest empty state are means over any states that are degenerate with them. Those within 0.3 eV can differ, since a flatter band nearby can outweigh that state.", "The rest of the states lies in shells that aren't named, such as most elements' outer s, or in no orbital, as between the atoms. Most metals' empty p shells aren't projected on, so their neighbours' counts and shares take in part of that weight.", "The remaining notes are on the crystal's structure and ground state.", "In our tests on five chlorides and bromides, the gap in r²SCAN with a U was up to 1.5 eV too narrow. We have tested no fluoride, whose gap may be several eV too narrow.", "r²SCAN+U can choose the wrong magnetic order, or give one to a crystal that really has none."], "caution": "The crystal's structure or ground state is in some doubt; see the notes after the results.", "values": {"filled_shells": {"Mn 3d": {"electrons_per_atom": 5.1, "centre_eV": -2.02, "lower_mark_eV": -5.3, "upper_mark_eV": -0.4}, "V 3d": {"electrons_per_atom": 2.7, "centre_eV": -3.85, "lower_mark_eV": -6.5, "upper_mark_eV": -0.4}, "F 2p": {"electrons_per_atom": 5.6, "centre_eV": -4.48, "lower_mark_eV": -6.3, "upper_mark_eV": -2.7}}, "shares_within_0.3_eV_of_the_valence_band_top_percent": {"Mn 3d": 63, "F 2p": 30, "V 3d": 5, "the rest": 2}, "shares_within_0.3_eV_of_the_conduction_band_bottom_percent": {"V 3d": 69, "F 2p": 22, "Mn 3d": 6, "the rest": 4}, "shares_of_the_highest_filled_state_percent": {"Mn 3d": 63, "F 2p": 34, "V 3d": 1, "the rest": 1}, "shares_of_the_lowest_empty_state_percent": {"V 3d": 75, "F 2p": 18, "Mn 3d": 3, "the rest": 5}, "other_spins_edge_below_the_valence_band_top_eV": 2.5, "other_spins_edge_above_the_conduction_band_bottom_eV": 1.57, "top_and_bottom_have_opposite_spins": false}, "structure": {"cell": {"a": 4.825, "c": 10.587}, "sites": [["Mn", "4e", 0, 0, 0.3263], ["V", "2a", 0, 0, 0], ["F", "8i", 0.1846, 0.1846, 0.1675], ["F", "8i", 0.2412, 0.2412, 0.4421]], "relaxed_in": "r²SCAN+U (U = 1.7 eV on Mn and 1 eV on V)", "starting_structure": "a calculated one from the Open Quantum Materials Database"}, "ground_state": {"method": "r²SCAN+U", "program": "our DFT code", "energy_above_hull_meV_per_atom": 86, "magnetic_order": "ferromagnetic"}, "notes_on_the_results": {"notes": ["The remaining notes are on the crystal's structure and ground state.", "The crystal's relaxation began in space group I-4 with 11 atoms in the primitive cell, and ended within 0.03 Å of the higher symmetry of space group I-42m.", "The electrons with a U may settle in several states, and this is the lowest that a search found in this cell."]}, "run_times": {"this_property": ["Our DFT code, r²SCAN+U single point with density of states (11 atoms, 7×7×7 k-mesh, 13×13×13 k-mesh for the density of states, spin-polarised): 59 s on 16 vCPUs (AMD EPYC)."]}}